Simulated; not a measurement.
{"formula": "CaIrO3", "space_group": "P6_322", "property": "electric field gradients and quadrupole couplings", "method": {"name": "r²SCAN", "program": "dft", "known_error": "These runs use the DFT code's usual PAW data, as the ground state did."}, "notes": ["The gradients are for atoms at rest. Vzz is the tensor's principal value of largest size. A coupling is the size of eQVzz/h, for the isotope's tabulated quadrupole moment Q (Stone, IAEA, INDC(NDS)-0833, 2021).", "Spin–orbit coupling is left out, which can move the gradients at and beside Ir. In our tests it moved some heavy elements' by next to nothing, and Bi's in Bi₂Se₃ by over half.", "The gradients are those of the magnetic state, whose order, uneven filling of the orbitals or slight distortion can give a site a gradient or an asymmetry that the structure's symmetry forbids. Where it makes a site's atoms differ, the largest is given. An NQR line leaves out the hyperfine field of that order, which would split it.", "The gradient at Ir depends on how its open d shell is filled, which spin–orbit coupling, left out here, can change. In our tests on four salts of Fe with nearly degenerate d orbitals, the splittings were mostly 1.6 to 3 times too large.", "The remaining notes are on the crystal's structure and ground state.", "Without a U, r²SCAN can turn an insulating oxide or halide with moments into a metal.", "r²SCAN can give a metal moments that are too large, or that the real one lacks, and can choose the wrong order."], "caution": "Some of these results are doubtful; see the notes after them.", "structure": {"cell": {"a": 5.49, "c": 5.179}, "sites": [["Ca", "2c", "1/3", "2/3", 0.25], ["Ir", "2b", 0, 0, 0.25], ["O", "6g", 0.7167, 0, 0]], "relaxed_in": "r²SCAN", "starting_structure": "a calculated one from the Alexandria database"}, "values": {"sites": {"Ca": {"Vzz_1e21_V_per_m2": -0.68, "asymmetry": 0.0, "isotope": "43Ca", "quadrupole_coupling_size_MHz": 0.667, "highest_NQR_line_MHz": 0.143}, "Ir": {"Vzz_1e21_V_per_m2": 24.4, "asymmetry": 0.0, "Vzz_axis": "along c", "isotope": "191Ir", "quadrupole_coupling_size_MHz": 482, "highest_NQR_line_MHz": 241}, "O": {"Vzz_1e21_V_per_m2": -10.5, "asymmetry": 0.07, "isotope": "17O", "quadrupole_coupling_size_MHz": 6.52, "highest_NQR_line_MHz": 1.95}}}, "ground_state": {"method": "r²SCAN", "program": "dft", "energy_above_hull_meV_per_atom": 84, "magnetic_order": "ferromagnetic", "kind_of_order_is_decided_in_this_method": false}, "notes_on_the_results": {"notes": ["By Löwdin's projections in the DFT code, Ir's d orbitals hold 7.07 electrons, and dxy + dx²−y² − (dxz + dyz)/2 − dz² is +0.40, with z along the axis of Vzz. These counts move charge from anions to cations, so they compare only between sites with like neighbours, and to about 0.03 electron. A positive imbalance makes Vzz more positive, but uneven p orbitals, which aren't counted, often outweigh it.", "The gradient at Ir is less sure than the known error says.", "At Ca and O, a coarser mesh of k-points may change the gradient by up to a quarter, or by 0.04 × 10²¹ V/m² where it is small.", "The remaining notes are on the crystal's structure and ground state.", "The crystal lies 84 meV per atom above another structure of this formula, a measured one (COD 9010357) in space group Cmcm.", "The magnetic order is undecided, since the lowest states are too close to rank with confidence.", "The Ir ions lie on a symmetry axis and, by a rough count from the net moment, may have their d level partly filled, and no run started from a Jahn–Teller distortion that alternates from ion to ion. So r²SCAN could have missed a gap that needs such a distortion, or an order of the orbitals or charges.", "The moments vanish in a run with spin–orbit coupling, so the magnetic order that is given may exist only without it."]}, "run_times": {"this_property": ["r²SCAN single point with electric field gradients (10 atoms, 3,600 k-points, spin-polarised): 5.2 min on 4 vCPUs (Intel Xeon).", "r²SCAN single point with electric field gradients on a coarser k-mesh as a check (10 atoms, 12×12×12 k-mesh, spin-polarised): 2.3 min on 4 vCPUs (Intel Xeon).", "r²SCAN single point (10 atoms, 810 k-points, spin-polarised): 63 s on 4 vCPUs (AMD EPYC).", "Together these used 34 vCPU-minutes."]}}